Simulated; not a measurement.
{"formula": "CsBa2Cr2H11", "space_group": "I4/mmm", "property": "band gap", "method": {"name": "HSE06, without phonons or spin–orbit coupling", "program": "dft", "known_error": "In our tests on 44 magnetic insulators of 3d metals, HSE06 missed the measured gap, mostly an edge of absorption, by 0.7 eV on average, and was usually too wide."}, "notes": ["HSE06's band edges were sought on its k-mesh, at points where the ground state's bands lie at or near their edges, and where its own levels pointed to a narrower gap. So a place that symmetry doesn't fix is usually taken from those bands, and is only rough.", "HSE06 can open a false gap in a magnetic chalcogenide, pnictide or intermetallic compound of V, Cr, Fe, Co or Ni that is really a metal, or make a real gap far too wide: in one of our tests three times the measured one.", "Excitations within a partly filled d shell can absorb light far below this gap.", "Coordinates of k are in the reciprocal axes of the conventional cell.", "The remaining notes are on the crystal's structure and ground state.", "r²SCAN can choose the wrong magnetic order, or give one to a crystal that really has none."], "structure": {"cell": {"a": 5.934, "c": 14.252}, "sites": [["Cs", "2a", 0, 0, 0], ["Ba", "4d", 0, 0.5, 0.25], ["Cr", "4e", 0, 0, 0.3784], ["H", "2b", 0, 0, 0.5], ["H", "4e", 0, 0, 0.2565], ["H", "16m", 0.2058, 0.2058, 0.3689]], "relaxed_in": "r²SCAN", "starting_structure": "a guess, made by putting other elements into another crystal's structure, and relaxing or resizing it with learned potentials"}, "values": {"band_gap_eV": 4.57, "gap_type": "indirect", "valence_top_at": "near k = (0.25, 0.25, 0)", "conduction_bottom_at": "zone-boundary point k = (0.5, 0.5, 0.5)", "least_direct_gap_eV": 4.77, "least_direct_gap_at": "zone-boundary point k = (0.5, 0.5, 0.5)"}, "ground_state": {"method": "r²SCAN", "program": "dft", "energy_above_hull_meV_per_atom": 0, "band_gap_eV": 3.23, "magnetic_order": "antiferromagnetic"}, "run_times": {"this_property": ["HSE06 single point with band energies (16 atoms, 32 k-points, bands at 5 k-points, spin-polarised): 32 s on 16 vCPUs (AMD EPYC)."]}}